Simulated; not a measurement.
{"formula": "CaAg7Al5", "space_group": "Imm2", "property": "relaxed structure and formation energy", "method": {"name": "r²SCAN", "program": "dft", "known_error": "On alloys and other crystals with few anions or none in our tests, it missed measured formation enthalpies by 0.05 eV per atom and volumes by 1.5% on average. Its competing phases and elements may have used any of our builds. Put on one zero, their energies agreed within 0.13 meV per atom in nine of ten, but about one magnetic run in fifty ended in another state."}, "notes": ["A learned potential took the relaxation's first steps, and DFT finished it. No distortion of lower symmetry was looked for, except any that an order of spins or orbitals brings, so the crystal may be unstable against one.", "The hull is built from a list of measured and predicted phases of these elements, in the same method. Most of those were relaxed by a learned potential and then loosely by DFT, which in a few left the potential's cell as it was.", "In our tests the cohesive energies of 22 transition metals missed by 0.4 eV per atom on average, and a compound carries its elements' errors in proportion.", "The states at the Fermi level are averaged over about 0.1 eV.", "A label such as Ag1 counts that element's sites, in the structure's order.", "The formation energy is relative to fcc Ca, fcc Ag and fcc Al.", "Our list of phases has no other structure of this formula, so none was compared."], "structure": {"cell": {"a": 5.381, "b": 9.288, "c": 9.173}, "sites": [["Ca", "2a", 0, 0, 0], ["Ag", "2a", 0, 0, 0.3355], ["Ag", "2a", 0, 0, 0.6535], ["Ag", "2b", 0, 0.5, 0.2788], ["Ag", "4d", 0, 0.2911, 0.5083], ["Ag", "4d", 0, 0.344, 0.9989], ["Al", "2b", 0, 0.5, 0.7272], ["Al", "8e", 0.249, 0.2537, 0.255]], "relaxed_in": "r²SCAN", "before_relaxation": {"source": "a calculated one from the Alexandria database", "space_group": "Imm2", "cell": {"a": 5.434, "b": 9.354, "c": 9.259}, "sites": [["Ca", "2a", 0, 0, 0], ["Ag", "2a", 0, 0, 0.3337], ["Ag", "2a", 0, 0, 0.654], ["Ag", "2b", 0, 0.5, 0.2788], ["Ag", "4d", 0, 0.2933, 0.5095], ["Ag", "4d", 0, 0.3435, 0.9986], ["Al", "2b", 0, 0.5, 0.727], ["Al", "8e", 0.2487, 0.2531, 0.2556]]}}, "values": {"formation_energy_eV_per_atom": -0.175, "energy_above_hull_meV_per_atom": 1, "cohesive_energy_eV_per_atom": 3.26, "band_gap_eV": 0.0, "states_at_fermi_level_per_eV_per_atom": 0.29, "unenhanced_sommerfeld_coefficient_mJ_per_K2_per_mol_of_atoms": 0.69, "density_g_per_cm3": 6.74, "volume_Å3_per_atom": 17.63, "magnetic_order": "none", "dimensions_of_bonding": 3, "is_polar": true, "nearest_neighbours_Å": {"Ag–Al": 2.66, "Al–Al": 2.68, "Ca–Ag": 3.08}, "neighbours": {"Ca": "10 Ag at 3.08 to 3.37 Å and 10 Al (2 at 3.40, 4 at 3.48 and 4 at 3.58 Å)", "Ag1": "6 Al (4 at 2.81 and 2 at 2.87 Å), 7 Ag (1 at 2.92, 2 at 3.13 and 4 at 3.40 Å) and 1 Ca at 3.08 Å", "Ag2": "4 Al at 2.82 Å, 9 Ag at 2.92 to 3.37 Å and 1 Ca at 3.18 Å", "Ag3": "4 Al at 2.66 Å, 6 Ag (2 at 2.86, 2 at 2.93 and 2 at 2.95 Å) and 2 Ca at 3.37 Å [distorted icosahedron]", "Ag4": "5 Al (2 at 2.67, 2 at 2.70 and 1 at 2.79 Å), 5 Ag at 2.86 to 3.13 Å and 2 Ca at 3.32 Å [distorted icosahedron]", "Ag5": "5 Al (2 at 2.77, 2 at 2.83 and 1 at 2.88 Å), 8 Ag (4 at 2.90 to 2.97 and 4 at 3.37 to 3.40 Å) and 1 Ca at 3.20 Å", "Al1": "4 Al at 2.73 Å, 6 Ag (2 at 2.79, 2 at 2.87 and 2 at 2.88 Å) and 2 Ca at 3.40 Å [distorted icosahedron]", "Al2": "7 Ag at 2.66 to 2.83 Å, 3 Al (1 at 2.68, 1 at 2.70 and 1 at 2.73 Å) and 2 Ca at 3.48 and 3.58 Å [icosahedron]"}, "lowest_mixture_of_other_formulas": [{"formula": "CaAg8Al4", "space_group": "I4/mmm", "share_of_atoms": 0.833, "formation_energy_eV_per_atom": -0.183, "structure_is_from": "OQMD"}, {"formula": "Al", "share_of_atoms": 0.09}, {"formula": "CaAg2Al3", "space_group": "P6/mmm", "share_of_atoms": 0.077, "formation_energy_eV_per_atom": -0.302, "structure_is_from": "Alexandria"}], "energy_above_that_mixture_meV_per_atom": 1}, "notes_on_the_results": {"notes": ["The relaxed crystal is itself among the listed phases, one from Alexandria.", "No lower state came from starting with parallel spins."]}, "run_times": {"relaxation_and_ground_state": ["The learned potential PET-MAD, first guess at the structure, which DFT may not use (13 atoms): 13 s on 4 vCPUs (AMD EPYC).", "r²SCAN single point, 4 runs (13 atoms): from 16 s (160 k-points, light settings) to 37 s (160 k-points, spin-polarised, light settings) on 4 vCPUs (AMD EPYC), summing to 1.8 min.", "r²SCAN single point (13 atoms, 384 k-points): 11 s on 16 vCPUs (AMD EPYC).", "r²SCAN relaxation (13 atoms, 160 k-points, 5 steps): 17 s on 16 vCPUs (AMD EPYC).", "r²SCAN single point with band energies (13 atoms, 180 k-points, bands at 182 k-points): 24 s on 16 vCPUs (AMD EPYC).", "Together these used 22 vCPU-minutes."]}}